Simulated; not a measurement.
{"formula": "Sc8Te3", "space_group": "C2/m", "property": "surface energy and work function", "of": {"face": "(2 0 -1)", "terminations": ["Te, with Sc (out of ScTe) at 0.60 Å and Te at 0.96 Å beneath it as cut", "Te (out of ScTe), with ScTe at 0.94 Å beneath it as cut"]}, "method": {"name": "r²SCAN on a slab", "program": "dft", "known_error": "In our r²SCAN tests on four faces of Fe and Ni, work functions were 0.25 to 1.0 eV too low, and Fe's mean surface energy matched measurement; other magnets' are untested."}, "notes": ["Those differ slightly, which adds to the error of any difference between the runs, and can by itself fail a check.", "The slab was started in the crystal's magnetic order, and no other was tried at the face.", "The surface stress is rough: in our test on one face of a metal, it went from 0.8 to 1.9 N/m with the mesh and the thickness.", "The cut isn't flat, but goes round some atoms.", "The cut breaks 16.3 Sc–Te (2.91 to 3.14 Å) and 10.9 Sc–Sc (3.26 to 3.69 Å) bonds per nm², for the two new faces together.", "The slab's two sides differ, so its energy and stress are their means, and any pair of numbers is in the order of the terminations.", "The slab is bare and stoichiometric. A learned potential (PET-OMat) chose its cut and starting positions, from which r²SCAN relaxed it, with its middle held. A reconstruction may have been missed, and no other thickness was tried.", "The values leave out spin–orbit coupling."], "caution": "The crystal's structure or ground state is in some doubt; see the notes after the results.", "values": {"mean_surface_energy_J_per_m2": 0.91, "work_function_eV": [3.73, 3.75], "mean_tensile_surface_stress_averaged_over_directions_N_per_m": 0.5, "outer_atoms_move_out_from_slab_middle_A": [{"Te": 0.11}, {"Te": -0.02}]}, "structure": {"cell": {"a": 29.044, "b": 3.86, "c": 22.417, "beta": 122.62}, "sites": [["Sc", "4i", 0.0073, 0, 0.4124], ["Sc", "4i", 0.0116, 0, 0.932], ["Sc", "4i", 0.0619, 0, 0.7846], ["Sc", "4i", 0.1509, 0, 0.69], ["Sc", "4i", 0.1676, 0, 0.348], ["Sc", "4i", 0.2017, 0, 0.9709], ["Sc", "4i", 0.2392, 0, 0.5424], ["Sc", "4i", 0.2773, 0, 0.8972], ["Sc", "4i", 0.288, 0, 0.3668], ["Sc", "4i", 0.3023, 0, 0.7453], ["Sc", "4i", 0.3282, 0, 0.1545], ["Sc", "4i", 0.3664, 0, 0.5627], ["Sc", "4i", 0.4077, 0, 0.0888], ["Sc", "4i", 0.426, 0, 0.9312], ["Sc", "4i", 0.4373, 0, 0.4466], ["Sc", "4i", 0.4602, 0, 0.785], ["Te", "4i", 0.0562, 0, 0.3267], ["Te", "4i", 0.1048, 0, 0.1868], ["Te", "4i", 0.1303, 0, 0.5377], ["Te", "4i", 0.1308, 0, 0.0301], ["Te", "4i", 0.2595, 0, 0.2207], ["Te", "4i", 0.4251, 0, 0.3069]], "relaxed_in": "r²SCAN", "starting_structure": "a calculated one from the Materials Project", "slab": {"atoms": 44, "thickness_A": 14.4, "surface_cell": {"a": 3.86, "b": 19.14, "gamma": 84.2}}}, "ground_state": {"method": "r²SCAN", "program": "dft", "energy_above_hull_meV_per_atom": 0, "magnetic_order": "ferrimagnetic", "kind_of_order_is_decided_in_this_method": false}, "notes_on_the_results": {"notes": ["Another cut of this face gives 0.93 J/m², as the mean of its two sides.", "The remaining notes are on the crystal's structure and ground state.", "The magnetic order is undecided, since the lowest states are too close to rank with confidence. DFT often gives a metal weak moments that the real one lacks, so this one's may not be real."]}, "run_times": {"this_property": ["The learned potential PET-OMat, first guess at the structure, which DFT may not use (44 atoms): 12 s on 4 vCPUs (Intel Xeon).", "The learned potential PET-OMat, screening and relaxations of candidate slabs, 3 runs (at most 96 atoms): from 2.1 min (1 face) to 7.5 min (10 faces) on 16 vCPUs, summing to 12 min.", "r²SCAN relaxation in a fixed cell, 5 runs (44 atoms, spin-polarised, cell with vacuum, 5 steps): from 9.5 min (20 k-points) to 21 min (30 k-points) on 16 vCPUs (AMD EPYC), summing to 63 min.", "r²SCAN relaxation in a fixed cell (88 atoms, 15 k-points, spin-polarised, cell with vacuum, 11 steps): 70 min on 32 vCPUs (AMD EPYC).", "r²SCAN single point, with its SCF unconverged (44 atoms, 56 k-points, spin-polarised, cell with vacuum): 3.1 h on 16 vCPUs (AMD EPYC).", "r²SCAN single point (44 atoms, 56 k-points, spin-polarised, cell with vacuum): 2.9 h on 32 vCPUs (Intel Xeon).", "r²SCAN single point, 7 runs (44 atoms, spin-polarised): from 8.9 min (42 k-points, cell with vacuum) to 20 min (224 k-points) on 16 vCPUs (AMD EPYC), summing to 95 min.", "r²SCAN single point, 2 runs (88 atoms, spin-polarised): 16 min (112 k-points) and 28 min (28 k-points, cell with vacuum) on 32 vCPUs.", "Together these used 248 vCPU-hours.", "These runs were for 6 cuts of its faces together."]}}